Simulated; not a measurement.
{"formula": "Y3Zn2Al4", "space_group": "C2/m", "property": "optical response and colour of a metal", "method": {"name": "r²SCAN", "program": "dft", "known_error": "In our tests on 21 metals, its reflectance near 633 nm missed the measured one by 4 percentage points in the median, but by 19 to 28 in copper, TiN and AuAl₂, and in an earlier test by 38 in VN."}, "notes": ["The spectrum is that of independent particles, without local fields or spin–orbit coupling. The free electrons' damping isn't calculated, but taken as 0.1 eV. The transitions between bands are smeared by 0.1 eV, and their lifetimes, which would smooth peaks and dips, are left out.", "A reflectance is a flat surface's at normal incidence, and the colour is that of its mirror reflection in daylight. They and ε are means over polarisations. The film is free-standing and has that mean ε, and the sunlight is AM1.5G. The sphere is far smaller than the wavelength, and a value for a range is a mean over photon energy. The dip is the lowest clear local minimum from 390 to 750 nm, and its place is only rough.", "The lowest plasmon is taken as the first energy at which ε₁ rises through zero with an ε₂ under 2, or under 5 if that zero is sharp. The strongest peak of energy loss can lie far higher. Over 8 eV ε₁ often grazes zero, so the plasmon can be many eV wide, and another zero could have counted. Its energy hasn't been tested against measurement."], "structure": {"cell": {"a": 10.569, "b": 4.476, "c": 8.529, "beta": 112.31}, "sites": [["Y", "2a", 0, 0, 0], ["Y", "4i", 0.3317, 0, 0.3363], ["Zn", "4i", 0.3917, 0, 0.7233], ["Al", "4i", 0.049, 0, 0.3799], ["Al", "4i", 0.2732, 0, 0.9357]], "relaxed_in": "r²SCAN", "starting_structure": "a calculated one from the Alexandria database"}, "values": {"unscreened_plasma_energy_of_free_electrons_eV": 4.19, "least_unscreened_plasma_energy_over_polarisations_eV": 3.93, "polarisation_of_plasmon_and_onset": "in the direction in which the crystal conducts best", "lowest_plasmon_eV": 14.13, "interband_onset_eV": null, "reflectance_percent": {"450 nm": 49, "550 nm": 42, "633 nm": 45, "650 nm": 47}, "permittivity_at_633_nm": {"ε1": 0.8, "ε2": 13}, "dip_in_reflectance": {"wavelength_nm": 530, "reflectance_percent": 42}, "interband_ε2": {"0.5 eV": 36, "0.75 eV": 25, "1 eV": 21, "1.25 eV": 26, "1.5 eV": 20, "2 eV": 13, "3 eV": 15, "5 eV": 7.5}, "colour_CIELAB": {"L*": 71, "a*": 5, "b*": -5, "C*": 7}, "sunlight_absorbed_by_an_opaque_piece_percent": 46, "daylight_through_a_10_nm_film_percent": 34, "width_of_hyperbolic_range_eV": 0.0, "absorption_of_a_small_sphere_in_water_um2_per_um3": {"400 to 700 nm": 15, "700 to 1350 nm": 6.8}, "mean_interband_ε2_from_800_to_2500_nm": 25}, "ground_state": {"method": "r²SCAN", "program": "dft", "energy_above_hull_meV_per_atom": 9, "magnetic_order": "none"}, "notes_on_the_results": {"notes": ["The free electrons' plasma energy is 4.19 eV (4.6 nearly perpendicular to the bc plane, 4.0 along b and 3.9 at 7° from c). The plasmon is given for light polarised in the direction in which the crystal conducts best. That polarisation's ε₁ first rises through zero at 2.19 eV, but with an ε₂ of 13 that is too damped to count as a plasmon. The lowest zero that is sharp, or has little loss, is the plasmon at 14.13 eV.", "Up to 8 eV, the mean ε₂ of the transitions between bands has a local peak of 17 at 2.8 eV. For light polarised in the direction in which the crystal conducts best, the ε₂ of the transitions between bands is already over 1 at 0.3 eV, the lowest energy that is looked at, so no onset is given. A clear window, in which it stays under 1 just above the plasmon, is looked for only where the plasmon lies under 5 eV.", "At 633 nm, by axis, ε is −2.6 + 15i at 52° from a, 2.1 + 11i at 30° from c and 2.9 + 12i along b. Depending on the polarisation, the reflectance runs from 41 to 53%, a contrast of 11 points by the unrounded values.", "The absorption of a small sphere of it in water has no strong, clear peak between 0.5 and 5 eV, but rises to 67 μm² per μm³ by 5 eV. The sphere's plasmon needs ε₁ near −3.5 and a small ε₂.", "From 2.70 eV to 3.88 eV, ε₁ is negative for one polarisation and positive for another, and that is the widest of several such stretches. But to count as hyperbolic it has to be larger in size than ε₂ in both, and no such range is 0.05 eV wide. Within that stretch it comes nearest at 2.99 eV, where ε is −4.1 + 15i at 49° from a and 4.5 + 17i at 26° from c."]}, "run_times": {"this_property": ["r²SCAN single point with independent-particle optics (9 atoms, 375 k-points, 105 bands, k·p interpolation between the k-points): 37 s on 16 vCPUs (AMD EPYC)."]}}